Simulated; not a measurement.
{"step": "CoCl* + H* → Co* + HCl*", "face": "CoSi(100)", "about": "Part of a network of reactions for the thermal atomic layer deposition of CoSi on itself. The slab was cut from the crystal at rev-vdW-DF2's lattice (a = 4.419 Å), and is 7.5 Å thick, with its lowest 50% of atoms held and Co and Si outermost. In rev-vdW-DF2 it had the lowest surface energy, by only 1 to 3%, of 29 endings of 6 low-index faces that aren't polar, each in its smallest cell, at chemical potentials midway between those of the film's equilibria with its two neighbouring solids. In rev-vdW-DF2's tests of this slab with Cl, CO and an adatom, a finer k-mesh than the energies' moved an energy of adsorption by up to 0.008 eV (0.5%), a wider cell (where the site was the same) by 0.005 eV (0.3%), and more held layers by 0.01 eV (0.7%), where the percentages are of those energies' mean size. The clean slab has no moment in rev-vdW-DF2, but r²SCAN+rVV10 has a magnetic state that is 20 meV an atom lower, which isn't used.", "method": "Plane-wave PAW DFT in our DFT code. rev-vdW-DF2 made the structures and vibrations, from starts that learned potentials proposed, and r²SCAN+rVV10, optB88-vdW and RPBE are single points on those structures. optB88-vdW is close kin to rev-vdW-DF2, so their agreement shows little, and RPBE has no dispersion, so it binds large fragments too weakly. A star marks what is adsorbed. Each fragment is alone in its cell on a clean face, where a film that grows is crowded and rough. Energies are electronic, with no zero-point energy unless they say so. The slab is Co48Si48, with its lowest 48 atoms held, in a cell of 1.17 nm² by 25 Å, with a dipole correction. Its k-mesh is 2×2 shifted for structures and 3×3 for energies, which are extrapolated from a Gaussian smearing of 0.2 eV. Each energy had a search for lower electronic states. rev-vdW-DF2's also tested for a magnet, and the other methods have spin only where it found one. Wavenumbers are with the slab held still, so by the reduced mass the stretch of a bond to one of its atoms is too low, by up to about half where that atom is much the lighter. Reactants and products are each at their lowest found, and apart, from runs that aren't among those timed here. Atoms count as bonded within 1.22 times the sum of their covalent radii plus 0.1 Å, and hollows of different stacking aren't told apart.", "search": "The learned potential PET-MAD began 18 scans and 40 guesses with the bonds half made, and refined the lowest, which it also tried at 24 other places. Another learned potential climbed from 32 copies of the lowest tops. DFT tried 3 of the lowest paths, and a lower one may exist. Moves between sites and conformers are taken to be faster than the step. One calculator jumped between all these structures, which is the likely cause of any warning on its trajectory's energy.", "known_errors": ["Against 15 barriers of small molecules on Ru, Rh, Ir and NiAl, derived from measurements (three are those of functionals that match molecular beams, one of them RPBE), the mean absolute error was 0.41 eV (46% of the mean size) in rev-vdW-DF2, 0.50 (55%) in r²SCAN+rVV10, 0.35 (39%) in optB88-vdW and 0.16 (18%) in RPBE. On average rev-vdW-DF2 put the 7 from the gas 0.56 eV (77%) too low, the 5 splittings on the surface 0.29 eV (31%) too low and the 3 recombinations 0.28 eV (22%) too high. In rev-vdW-DF2, 29 differences between them of over 0.2 eV (0.87 on average) were 58% off, and 86% had the right sign. So rev-vdW-DF2 missed our pass mark (0.2 eV and 25%, with differences under 50% off and 85% right in sign). RPBE met it. Trends between faces are barely tested. No measured case had a halogen, a precursor or a large ligand, or was on Mo or a silicide.", "In all 26 whole reactions that were checked against tabulated enthalpies (of metal halides, carbonyls and RuO₄), all four methods put the way from the gaseous precursor to the film too far uphill, by a mean 1.6 to 1.9 eV a molecule (47% to 57% of the mean size). Their spread doesn't show this error, and how it's shared among the steps is unknown.", "A random 162 steps were searched again on PET-MAD alone, about three times as hard and from another seed. In rev-vdW-DF2 its top was over 0.1 eV lower (about 14% of a typical barrier) in 24, and that much higher in 11. Only 10 of the lower ones were converged saddles that lead to the products, and those were at most 0.5 eV lower.", "As a test of the program alone, VASP made r²SCAN+rVV10 single points on the same structures for 1099 steps of smaller fragments without spin. Its barriers differed from our DFT code's by a mean 0.004 eV (0.6% of their mean size), and by at most 0.03."], "outcome": "The top is a saddle that was converged on DFT's forces, with a negative curvature along its mode. DFT relaxations from its two sides gave the structures before and after it. Those could stop at 0.05 eV/Å, so either may be a shelf and no true minimum. The saddle's mode hardly changes the reacting Co–Cl or Cl–H distance, so it's mainly another motion, such as a turn, a slide or an approach to the slab.", "top_above_the_reactants_eV": {"rev-vdW-DF2": 1.8, "r²SCAN+rVV10": 1.99, "optB88-vdW": 1.81, "RPBE": 1.7, "range": "0.29 eV, 16% of their mean size (0.19 eV without RPBE)"}, "reaction_energy_eV": {"rev-vdW-DF2": 1.71, "r²SCAN+rVV10": 1.9, "optB88-vdW": 1.72, "RPBE": 1.62, "range": "0.28 eV, 16% of their mean size (0.19 eV without RPBE)", "signs": "agree"}, "rates": {"about": "By transition-state theory, at kT/h over the highest in free energy of the top and the two sides, with no tunnelling, diffusion or count of equivalent paths. Where two fragments meet, a constant is per site, and is to be multiplied by both coverages. The adsorbate's atoms vibrate harmonically on a rigid slab, with imaginary modes and those under 50 cm⁻¹ raised to that, which understates the entropy of what is loosely bound.", "°C": [200, 300, 400], "forward": {"rev-vdW-DF2_zero_point_change_to_the_top_eV": -0.04, "rev-vdW-DF2_prefactor_over_the_top_at_300_°C_per_s": "1.3e+14", "log10_rate_constant_per_s": {"rev-vdW-DF2": [-4.8, -1.4, 1.0], "r²SCAN+rVV10": [-6.8, -3.1, -0.4], "optB88-vdW": [-4.9, -1.5, 0.9], "RPBE": [-3.7, -0.5, 1.7], "range": [3.1, 2.6, 2.1], "range_without_RPBE": [2.0, 1.7, 1.4]}}, "backward": {"rev-vdW-DF2_zero_point_change_to_the_top_eV": -0.05, "rev-vdW-DF2_prefactor_over_the_top_at_300_°C_per_s": "8.4e+12", "log10_rate_constant_per_s": {"rev-vdW-DF2": [12.5, 12.6, 12.7], "r²SCAN+rVV10": [12.4, 12.5, 12.6], "optB88-vdW": [12.4, 12.6, 12.6], "RPBE": [12.6, 12.7, 12.8], "range": [0.2, 0.2, 0.2], "range_without_RPBE": [0.1, 0.1, 0.1]}}}, "in_rev-vdW-DF2": {"apart": {"CoCl*": "Co to 3 Co and 2 Si; Cl to 1 Co", "H*": "H to 1 Co and 1 Si", "Co*": "Co to 3 Co and 2 Si", "HCl*": "Cl to 1 Co"}, "along_the_path": {"before": {"eV_against_the_top_on_the_structures_mesh": -1.76, "parting_Co1–Cl2_Å": 2.2, "forming_Cl2–H3_Å": 4.45, "bonded": "Co to 3 Co and 2 Si; Cl to 1 Co; H to 1 Co"}, "top": {"eV_against_the_top_on_the_structures_mesh": 0.0, "parting_Co1–Cl2_Å": 4.21, "forming_Cl2–H3_Å": 1.34, "bonded": "Co to 3 Co and 2 Si; Cl to 1 Co"}, "after": {"eV_against_the_top_on_the_structures_mesh": -0.08, "parting_Co1–Cl2_Å": 4.11, "forming_Cl2–H3_Å": 1.3, "bonded": "Co to 3 Co and 2 Si; Cl to 1 Co"}}, "at_the_top": {"bonds_to_the_slab_Å": {"Co1–Si(s)": [2.16, 2.2], "Co1–Co(s)": [2.46, 2.59, 2.63], "Cl2–Co(s)": [2.55]}, "own_bonds_Å": {"Cl2–H3": 1.34}, "bader_charge_e": -0.29, "bader_charges_e": {"Co1": -0.24, "Cl2": -0.33, "H3": 0.28}, "work_function_eV": {"clean": 4.79, "with_it": 4.62}, "d_band_centre_of_the_bonded_atoms_when_clean_eV": -1.12, "moment_of_the_cell_μB": 1.86, "largest_move_of_a_slab_atom_Å": 0.23, "wavenumbers_cm-1": "324i 57 66 87 106 185 213 230 2286", "structure_Å": "Co1 0.00 0.00 1.05; Cl2 -3.73 1.29 2.51; H3 -4.00 2.29 1.66; Co(s) -1.49 0.22 -0.89; Si(s) 0.71 -0.77 -0.84; Si(s) 0.12 1.99 0.12; Co(s) -0.84 -2.24 -0.04; Co(s) 2.23 0.80 0.01; Co(s) -3.98 0.83 0.01"}}, "doubts": ["Some of these results are doubtful; see the notes after them."], "notes_on_the_results": {"doubts": ["CoCl* has a moment, but r²SCAN+rVV10 would make the whole slab a magnet. So that method ran without spin, and its energy includes rev-vdW-DF2's change with spin, of -0.07 eV.", "Co* has a moment, but r²SCAN+rVV10 would make the whole slab a magnet. So that method ran without spin, and its energy includes rev-vdW-DF2's change with spin, of -0.08 eV.", "The top has a moment, but r²SCAN+rVV10 would make the whole slab a magnet. So that method ran without spin, and its energy includes rev-vdW-DF2's change with spin, of -0.09 eV."]}, "run_times": ["a search for a fragment's poses with the learned potential PET-MAD (98 atoms): 263 s on 16 vCPUs (AMD EPYC).", "a search for a step's saddles with the learned potential PET-MAD (99 atoms): 3,282 s on 16 vCPUs (AMD EPYC).", "rev-vdW-DF2 search for a saddle and its ends in our DFT code, with the learned potential PET-MAD choosing the steps (99 atoms): 3,364 s on 16 vCPUs (AMD EPYC).", "rev-vdW-DF2 relaxation of a slab in our DFT code (96 atoms): 26 s on 16 vCPUs (AMD EPYC).", "rev-vdW-DF2 single point on a slab in our DFT code, with a search for lower electronic states, 4 runs (96 to 99 atoms): 18 to 558 s each on 16 vCPUs (AMD EPYC).", "r²SCAN+rVV10 single point on a slab in our DFT code, with a search for lower electronic states, 2 runs (96 to 99 atoms): 173 to 183 s each on 16 vCPUs (AMD EPYC).", "optB88-vdW single point on a slab in our DFT code, with a search for lower electronic states, 2 runs (96 to 99 atoms): 42 to 1,592 s each on 16 vCPUs (AMD EPYC).", "RPBE single point on a slab in our DFT code, with a search for lower electronic states, 2 runs (96 to 99 atoms): 36 to 1,041 s each on 16 vCPUs (AMD EPYC).", "searches for saddles and their ends with a learned potential, and not DFT (99 atoms): 24 s on one shared H100.", "rev-vdW-DF2 force constants of an adsorbate by finite differences in our DFT code (99 atoms): 779 s on 16 vCPUs (AMD EPYC)."]}